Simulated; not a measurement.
{"formula": "V2O3F", "space_group": "Cmcm", "property": "band gap and magnetic moments under pressure", "method": {"name": "r²SCAN+U (U = 1 eV on V), from cells of slightly less and more volume with the shape and atoms relaxed, at 0 K", "program": "dft", "known_error": "In our tests of r²SCAN on nine mostly stiff crystals without moments, the gap's dE/d ln V was on average 1.0 eV from the measured one and its dE/dP 7 meV per GPa, though a soft crystal's error per GPa can be many times that, and those tests say nothing of a magnet's slopes."}, "notes": ["The remaining notes are on the crystal's structure and ground state.", "In our tests on oxides, the gap in r²SCAN with a U missed measured ones by 0.5 eV on average, and was about as often too wide as too narrow.", "r²SCAN+U can choose the wrong magnetic order, or give one to a crystal that really has none."], "caution": "Some of these results are doubtful; see the notes after them.", "values": {"gap_slope_with_pressure_meV_per_GPa": null, "gap_slope_with_log_volume_eV": null, "least_direct_gap_slope_with_log_volume_eV": null, "log_moment_slope_with_log_volume": 0.2, "hydrostatic_bulk_modulus_GPa": 115}, "structure": {"cell": {"a": 6.281, "b": 7.183, "c": 5.753}, "sites": [["V", "4a", 0, 0, 0], ["V", "4c", 0, 0.435, 0.25], ["O", "4c", 0, 0.1946, 0.25], ["O", "8e", 0.3087, 0, 0], ["F", "4c", 0, 0.8103, 0.25]], "relaxed_in": "r²SCAN+U (U = 1 eV on V)", "starting_structure": "a calculated one from the Materials Project"}, "ground_state": {"method": "r²SCAN+U", "program": "dft", "energy_above_hull_meV_per_atom": 0, "band_gap_eV": 1.31, "magnetic_order": "antiferromagnetic"}, "notes_on_the_results": {"notes": ["With 2% less and more volume (steps of 0.02 in ln V), and the shape and atoms relaxed, in the same magnetic order, the pressure changes by +2.17 and −2.43 GPa, which is a bulk modulus of 115 GPa. Each 1% of volume changes a by 0.11%, b by 1.02% and c by −0.13%.", "The r²SCAN+U gap changes by −75 meV when squeezed and by +60 meV when stretched. Those make no single slope. The squeezed side alone gives a dE/d ln V of 3.75 eV and the stretched side 2.99, and neither counts as a result.", "The least direct gap changes by −64 meV when squeezed and by +55 meV when stretched. Those make no single slope. The squeezed side alone gives a dE/d ln V of 3.22 eV and the stretched side 2.73, and neither counts as a result.", "The integral of the spin density's size, which is 0.53 μB per atom, changes by −0.40% when squeezed and by +0.41% when stretched, so d ln m/d ln V is 0.20.", "The remaining notes are on the crystal's structure and ground state.", "In its magnetic order, a distortion shifts atoms by up to 0.01 Å, which is averaged out in the structure that is given."]}, "run_times": {"this_property": ["r²SCAN+U relaxation in a fixed cell, 9 runs (24 atoms, 144 k-points, spin-polarised): from 35 s (2 steps) to 2.9 min (3 steps) on 16 vCPUs, summing to 12 min.", "r²SCAN+U single point with band energies, 3 runs (24 atoms, 144 k-points, spin-polarised): from 37 s (bands at 61 k-points) to 44 s (bands at 60 k-points) on 16 vCPUs, summing to 2.0 min.", "Together these used 3.6 vCPU-hours."]}}